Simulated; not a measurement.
{"formula": "CaCoRuAs2", "space_group": "I-4m2", "property": "orbital make-up of the electronic states", "method": {"name": "r²SCAN, with Löwdin's projections of the states", "program": "our DFT code", "known_error": "In our tests on 61 crystals, our DFT code and VASP agreed within 0.05 eV on a centre and 1 point on a share nine times in ten, but another choice of orbitals often changes a share by 10 to 60% of itself, and typically moves a centre by 0.1 eV, or by 0.3 for an early metal's d and 0.7 for a metal's p."}, "notes": ["Our DFT code projects the states on free atoms' orbitals, made orthogonal by Löwdin's method, and our own script averages over energy, so counts and shares are approximate.", "A shell's centre is the mean energy of the middle 80% of its filled states, over all its element's atoms, and its marks are the means around their 10% and 90% points. Its count includes its share of the bonds, so a formally empty shell has one too.", "Energies are from the Fermi level, and states are counted down to −12 eV, or −17 for As 4s and As 4p. A shell may have gaps between its marks, so its centre is a mean and needn't be a level. Weight in a distant band can pull a mark far out, and the centre too.", "Densities of states are of both spins, and are converged to about 5%, except beside narrow peaks and in dips. Those at the Fermi level are averaged over about 0.1 eV, so beside a steep edge they take in its tail.", "The rest of the states lies in shells that aren't named, such as most elements' outer s, or in no orbital, as between the atoms. Most metals' empty p shells aren't projected on, so their neighbours' counts and shares take in part of that weight.", "The empty d shell of Ca is projected on for the shares, and not for the counts.", "The d shell of Ca is wide enough to take in part of the neighbours' states, so its weight at the Fermi level can be too high.", "The remaining notes are on the crystal's structure and ground state.", "r²SCAN puts the magnetic metals Cr, Fe and Co too low in energy beside many of their compounds, so one that has been made can seem unstable, most of all where that element is among its competing phases."], "values": {"filled_shells": {"Co 3d": {"electrons_per_atom": 8.0, "centre_eV": -1.78, "lower_mark_eV": -3.9, "upper_mark_eV": -0.8}, "Ru 4d": {"electrons_per_atom": 7.5, "centre_eV": -3.0, "lower_mark_eV": -5.5, "upper_mark_eV": -1.0}, "As 4s": {"electrons_per_atom": 1.7, "centre_eV": -12.12, "lower_mark_eV": -13.0, "upper_mark_eV": -7.1}, "As 4p": {"electrons_per_atom": 3.8, "centre_eV": -4.47, "lower_mark_eV": -6.1, "upper_mark_eV": -1.8}}, "states_at_the_fermi_level_per_eV_per_atom": 0.41, "mean_states_per_eV_per_atom_in_ranges_from_the_fermi_level": {"−1.5 to 0 eV": 0.92, "−0.3 to 0 eV": 0.39, "0 to 0.3 eV": 0.38, "0 to 1.5 eV": 0.63}, "shares_at_the_fermi_level_percent": {"Co 3d": 26, "As 4p": 23, "Ru 4d": 23, "Ca 3d": 16, "As 4s": 3, "the rest": 10}, "states_at_the_fermi_level_per_eV_per_atom_of_its_element": {"Ca 3d": 0.32, "Co 3d": 0.52, "Ru 4d": 0.46, "As 4s": 0.031, "As 4p": 0.23}}, "structure": {"cell": {"a": 3.951, "c": 11.321}, "sites": [["Ca", "2a", 0, 0, 0], ["Co", "2c", 0, 0.5, 0.25], ["Ru", "2d", 0, 0.5, 0.75], ["As", "4e", 0, 0, 0.3646]], "relaxed_in": "r²SCAN", "starting_structure": "a calculated one, made by putting other elements into a structure from the Materials Project or the Crystallography Open Database and relaxing it with the learned potential PET-OMat"}, "ground_state": {"method": "r²SCAN", "program": "our DFT code", "energy_above_hull_meV_per_atom": 52, "magnetic_order": "none"}, "notes_on_the_results": {"notes": ["Within 1.5 eV of the Fermi level the density of states, per eV and atom and averaged over about 0.1 eV, is highest (1.75) at −1.40 eV. It stays above half of that from −1.73 to −0.88 eV, which reaches beyond those 1.5 eV. Within 1.5 eV of the Fermi level it is lowest (0.36) at +0.30 eV."]}, "run_times": {"this_property": ["Our DFT code, r²SCAN single point with density of states, 2 runs (5 atoms, 10×10×10 k-mesh, 18×18×18 k-mesh for the density of states): 22 to 28 s each on 16 vCPUs (AMD EPYC).", "Of these, the runs added for the analysis of the shells (methods run: r²SCAN) used 7.5 vCPU-minutes.", "Of these, the runs added for the analysis of the Fermi level (methods run: r²SCAN) used 5.9 vCPU-minutes.", "A calculation may also rest on runs that weren't added for it."]}}